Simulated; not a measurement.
{"property": "adsorption energy", "adsorbate": "SiMe2Cl2", "adsorbate_name": "dichlorodimethylsilane", "adsorbate_formula": "C2H6Cl2Si", "surface": "Ru(0001), with a quarter layer of O in hcp hollows (2×2)", "series": ["Adsorption of the methylchlorosilanes on Ru(0001), with a quarter layer of O in hcp hollows (2×2), changing the number of Cl", "Adsorption of SiMe2Cl2 on the metals, nitrides and oxides that meet in selective deposition, changing the surface", "Adsorption of SiMe2Cl2 on Ru(0001), changing how the surface is ended"], "definition": "The energy of the slab with one adsorbate, less those of the relaxed clean slab and the free adsorbate, so that a negative one means binding. It has no zero-point, thermal or spin–orbit term.", "method": "Plane-wave PAW DFT, with a dipole correction and Gaussian smearing of 0.2 eV, extrapolated to none. r²SCAN+rVV10 relaxed the slabs at a cutoff of 570 eV with a shifted 2×2 mesh, and their energies are single points with a shifted 3×3 mesh. rev-vdW-DF2 and vdW-DF2 each relaxed the lowest structure and its references again, with no search of its own (so a looser form may be lower in it) and with the slab scaled to its own lattice, at 510 eV (570 for vdW-DF2). The free adsorbate is in a box, at Γ with 0.01 eV of smearing, relaxed from a conformer that the learned potential OrbMol chose. The DFT code's cutoffs are the middle of a smooth edge, and its single points have its search for lower electronic states. The slab's runs have no spin.", "slab": "The slab was cut from the bulk crystal, with 4 atomic layers. The lowest 2 are held at the bulk's places. Its cell has 64 Ru and 4 O, and one adsorbate on one side, which is 0.99 per nm².", "search": "The learned potential PET-MAD with D3 and another learned potential proposed poses from 240 starts and 48 further moves. DFT took a few steps in 12 trials, and went on to relax 6. The search was for the whole molecule, and didn't look for its reactions, whose products may lie much lower. Starts were put in contact, so a barrier may lie between the gas and a structure here.", "known_errors": "This sort of face wasn't checked against measurements. On others r²SCAN+rVV10 mostly bound small adsorbates too strongly, with mean errors of 23% for atoms, radicals and CO on bare metals, 31% for other molecules there and 41% on bare conducting compounds. Against the RPA on its own structures, on Cu, Ru, Mo and TiN, r²SCAN+rVV10 bound molecules more strongly by 0.42 eV on average (44%, in 38 cases), and atoms and radicals by 0.45 eV (12%, in 17). rev-vdW-DF2 did so by 21% and 13%. In 70 random cases, two searches that were at least as thorough as this one differed by over 0.05 eV in five (by up to 1.2 eV, or about 50%), and in a sixth only one of them found a minimum with the molecule whole. So a lower structure is missed in a few per cent or more. In 25 cases, 1.3 to 2 times the area moved the energy by 0.02 eV on average (1%), and 0.19 at most. On ten metallic faces two more held layers moved CO's and O's energies by 0.06 eV on average (2%), and by 0.13 at most.", "adsorption_energy_eV": {"r²SCAN+rVV10": -0.96, "rev-vdW-DF2": -0.79, "vdW-DF2": -0.62}, "agreement": "The 3 functionals agree on the sign. They span 0.34 eV, or 35% of r²SCAN+rVV10's value.", "lower_product_from_another_start": {"about": "So in r²SCAN+rVV10 the whole adsorbate is at best metastable. The barrier to this wasn't calculated and may be high, and other products may lie lower.", "binding": "It is split into C2H6ClSi (bonded to the surface's O and Ru) and Cl (bonded to the surface's Ru). Within the adsorbate 1 Si–Cl bond opened. Within the slab 1 Ru–O bond opened.", "energy_from_the_same_zero_eV": {"r²SCAN+rVV10": -2.26, "rev-vdW-DF2": -1.96, "vdW-DF2": -1.51}}, "log10_of_the_desorption_rate_per_s": {"about": "Only an estimate, which takes the binding energy for the barrier. Its prefactor of 1e16 per second is assumed, and could be off by two or three powers of ten. Each 0.1 eV of error in the energy is about another, and r²SCAN+rVV10 mostly binds too strongly, so the true rate is probably higher, and may lie outside the range. A reaction may come first.", "150 °C": {"r²SCAN+rVV10": 5, "range_over_the_functionals": [5, 9]}, "300 °C": {"r²SCAN+rVV10": 8, "range_over_the_functionals": [8, 11]}}, "in_r²SCAN+rVV10": {"geometry": {"about": "A bond here is a distance within 0.4 Å of the sum of two covalent radii, or 0.3 Å with H.", "binding": "1 of its Cl is bonded to 1 Ru of the surface.", "bonds_to_the_surface": {"adsorbate Cl (which had bonds to 1 Si) to surface Ru": {"ang": [2.56], "bond_index_ICOBI": [0.21]}}, "height_of_its_lowest_Cl_over_the_outermost_O_ang": 1.37, "its_most_changed_bonds_free_and_adsorbed_ang": {"Si–Cl": [[2.058, 2.131], [2.059, 2.055]]}, "largest_move_in_the_slab_but_for_H_ang": {"Ru": 0.05}, "shortest_distance_to_its_periodic_images_ang": 5.92}, "parts_of_the_energy_eV": {"straining_the_slab": 0.03, "straining_the_adsorbate": 0.08, "between_its_periodic_images_without_the_slab": -0.01, "joining_the_two_in_those_shapes": -1.06}, "rVV10's_term_within_the_whole_eV": -0.49, "bader_charges_e": {"net_on_the_adsorbate's_atoms": 0.06, "at_its_closest_bonds_before_and_after": {"adsorbate Cl (which had bonds to 1 Si)": [-0.79, -0.74], "surface Ru": [-0.01, 0.07]}}, "dipole_of_the_free_adsorbate_debye": 2.35, "work_function_clean_and_covered_eV": [5.29, 4.72], "d_band_centre_of_the_clean_site_from_the_fermi_level_eV": {"Ru": -1.64}, "other_relaxed_structures": [{"binding": "1 of its Cl is bonded to 1 Ru of the surface.", "closest_bonds": ["adsorbate Cl (which had bonds to 1 Si) to surface Ru, 2.58 Å"], "energy_from_the_same_zero_eV": -0.92}, {"binding": "Its H is near enough to the surface's Ru for a long or partial bond.", "closest_bonds": ["adsorbate H (which had bonds to 1 C) to surface Ru, 2.08 Å"], "energy_from_the_same_zero_eV": -0.71}], "structure": {"about": "In Å, from the slab's nearest atom, with z along the outward normal.", "cell_ang": [[10.788, 0.0, 0.0], [-5.394, 9.343, 0.0], [0.0, 0.0, 28.0]], "adsorbate": ["Si 1.54 0.93 2.82", "C 1.52 -0.91 2.74", "H 1.00 -1.30 3.62", "H 1.00 -1.25 1.84", "H 2.53 -1.30 2.74", "C -0.05 1.84 2.70", "H -0.60 1.55 1.80", "H 0.12 2.92 2.67", "H -0.67 1.61 3.57", "Cl 2.90 1.68 1.36", "Cl 2.48 1.50 4.56"], "nearest_atoms_of_the_slab": ["O 0.00 0.00 0.00", "Ru 2.68 1.55 -1.19", "Ru -0.02 1.65 -1.15", "Ru 1.42 -0.84 -1.15", "O 2.69 4.67 -0.01", "O 5.39 0.00 -0.01", "Ru 4.13 3.86 -1.14", "Ru 5.40 1.65 -1.14", "Ru -2.71 1.56 -1.23", "Ru 1.25 3.86 -1.14", "Ru 3.96 -0.83 -1.14", "Ru -0.01 -3.11 -1.23", "Ru -1.28 3.85 -1.14", "Ru 2.69 -3.03 -1.13", "Ru -1.44 -0.82 -1.14"]}}, "as_the_other_functionals_relaxed_it": {"rev-vdW-DF2": {"lattice_longer_by_percent": 0.5, "bond_from_its_Cl_to_Ru_ang": 2.57}, "vdW-DF2": {"lattice_longer_by_percent": 3.6, "bond_from_its_Cl_to_Ru_ang": 2.84}}, "orbital_levels_from_the_vacuum_eV": {"about": "An empty level within 1.2 eV of the vacuum is left out.", "r²SCAN+rVV10": {"free_adsorbate": {"highest_filled": -7.6}}}, "runs_below": "They are those on the slab with its adsorbate, and any that ran out of memory. The references' had like inputs, and are left out with their warnings. The first steps were stopped after six on purpose, which the DFT code can call a failure.", "run_times": ["relaxations with a learned potential, and not DFT (79 atoms): 23 s on one shared H100.", "search for poses with the learned potential PET-MAD-S 1.6.0 and D3 (79 atoms): 1,080 s on 16 vCPUs (AMD EPYC).", "r²SCAN+rVV10 first steps from several poses in the DFT code, 4 runs (79 atoms): 484 to 1,085 s each on 8 vCPUs (AMD EPYC, Intel Xeon).", "r²SCAN+rVV10 relaxation, 5 runs (79 atoms): 71 to 788 s each on 8 vCPUs (AMD EPYC, Intel Xeon).", "r²SCAN+rVV10 single point, 6 runs (79 atoms): 489 to 1,225 s each on 8 vCPUs (AMD EPYC, Intel Xeon).", "rev-vdW-DF2 relaxation, 2 runs (79 atoms): 173 to 708 s each on 8 vCPUs (AMD EPYC, Intel Xeon).", "rev-vdW-DF2 single point, 2 runs (79 atoms): 95 to 393 s each on 8 vCPUs (AMD EPYC, Intel Xeon).", "vdW-DF2 relaxation, 2 runs (79 atoms): 465 to 970 s each on 8 vCPUs (AMD EPYC, Intel Xeon).", "vdW-DF2 single point, 2 runs (79 atoms): 125 to 203 s each on 8 vCPUs (AMD EPYC, Intel Xeon)."]}